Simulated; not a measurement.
{"formula": "Al2BiSb", "space_group": "I-42d", "property": "point defect", "of": {"defect": "O on Sb's site"}, "method": {"name": "HSE06 supercell at one k-point, with the atoms held where r²SCAN+rVV10 left them after a search in PBEsol, and corrected for its size", "program": "VASP 6.6.1, with our DFT code for the band gap and the permittivities, and pydefect 0.10.1 for the correction"}, "notes": ["Charges from +1 to −3 were calculated, in a supercell of 48 atoms whose images lie 11.7 Å apart. There, at one mean-value k-point, away from Γ, VASP relaxed 17 defect structures with PBEsol, and then, with r²SCAN+rVV10, the best at each charge that the defect held. A relaxation stops, often at its first step in the second functional, once it is predicted to gain under 4 meV more in the first or 8 meV in the second, and that gain is counted. One that runs out of steps may have up to 50 meV left. The size correction (after Kumagai and Oba) uses a static permittivity of 13.4.", "Only the nearest neighbours are listed, so longer bonds may be left out.", "The remaining notes are on the crystal's structure and ground state.", "The ground state's two gaps alone don't show whether spin–orbit coupling has inverted the bands.", "Without spin–orbit coupling, the gap in r²SCAN+rVV10 of a compound of Pb, Bi or Po can be far wider than the real one, as it is in PbTe and Bi₂Te₃.", "With spin–orbit coupling a gap in r²SCAN+rVV10 is usually too narrow, unless the bands are inverted, so it needn't be nearer the real one than the gap without."], "values": {"host_band_gap_eV": 1.26, "stable_charges": [1, -1], "transition_levels": [{"charges": "+1/-1", "above_valence_band_eV": 0.54, "below_conduction_band_eV": 0.72}]}, "structure": {"cell": {"a": 6.247, "c": 12.489}, "sites": [["Al", "8d", 0.2591, 0.25, 0.125], ["Bi", "4a", 0, 0, 0], ["Sb", "4b", 0, 0, 0.5]], "relaxed_in": "r²SCAN+rVV10", "starting_structure": "a calculated one from the Alexandria database"}, "ground_state": {"method": "r²SCAN+rVV10", "program": "our DFT code", "energy_above_hull_meV_per_atom": 14, "magnetic_order": "none"}, "notes_on_the_results": {"notes": ["VASP then ran HSE06 on five of the defect's structures and on the perfect cell, with the atoms held. Those are the states that were stable in r²SCAN or might become so, and the hybrid hasn't tested any other charge. The valence-band top is the perfect cell's highest level, moved by r²SCAN's step from its k-point to the true top, and the gap of 1.3 eV is HSE06's by our DFT code. These values leave out spin–orbit coupling, which narrows the ground state's gap by 0.39 eV.", "As the Fermi level rises through the gap, the defect's charge goes from +1 to −1. (+1/−1) lies 0.54 eV above the valence-band top and 0.72 eV below the conduction-band bottom. It takes more than one electron at once (negative U), and there the charge 0 lies 0.17 eV higher.", "Counting from the valence-band top, the study from r²SCAN+rVV10's energies, in the same gap, has (+1/−1) at 0.42 eV.", "At a charge of +1, it has 3 Al at 1.92 Å, where Sb had 4 Al at 2.67 Å (of which 1 Al is now 4.08 Å away), and lies 0.7 Å off the site. At a charge of −1, it has 3 Al at 1.86 to 1.93 Å, where Sb had 4 Al at 2.67 Å (of which 1 Al is now 3.34 Å away), and lies 0.9 Å off the site, and one Al atom has moved 1.4 Å towards the defect's site."], "on_the_method": {"known_error": "Twenty donors' levels were 0.13 eV from measured ones on average, but the eight deeper than 0.1 eV were 0.3 off and the worst 1.2."}}, "run_times": {"this_property": ["Our DFT code, r²SCAN single point, 2 runs (8 atoms): 5 s (36 k-points) and 8 s (147 k-points) on 4 vCPUs (AMD EPYC).", "Our DFT code, r²SCAN single point with band energies, 2 runs (8 atoms, 36 k-points): 6 s (bands at 14 k-points) and 10 s (bands at 49 k-points) on 4 vCPUs (AMD EPYC).", "Our DFT code, HSE06 single point with band energies (8 atoms, 75 k-points, bands at 3 k-points): 60 s on 16 vCPUs (AMD EPYC).", "Our DFT code, r²SCAN single point with band energies (8 atoms, 75 k-points, bands at 4 k-points): 6 s on 4 vCPUs (AMD EPYC).", "Our DFT code, r²SCAN DFPT Γ-point phonons, permittivity and Born charges with their ground state (8 atoms, 5×5×5 k-mesh, 9×9×9 k-mesh for the density and further k-points of its own for the field's response): 75 s on 16 vCPUs (AMD EPYC).", "pydefect, finite-size charge corrections, 22 runs: 2 to 4 s each on 4 vCPUs, summing to 57 s.", "Its runs, timed or not, include those on the perfect crystal, and the semilocal search for the defect's structures."]}}